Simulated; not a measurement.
{"formula": "Pd15PtZn4", "space_group": "P4/mmm", "property": "electric field gradients and quadrupole couplings", "method": {"name": "r²SCAN", "program": "our DFT code", "known_error": "These runs use's own PAW data, which differ from the ground state's."}, "notes": ["The gradients are for atoms at rest. Vzz is the tensor's principal value of largest size. A coupling is the size of eQVzz/h, for the isotope's tabulated quadrupole moment Q (Stone, IAEA, INDC(NDS)-0833, 2021). A site's number counts its element's sites in the structure's order.", "Spin–orbit coupling is left out, which can move the gradients at and beside Pt. In our tests it moved some heavy elements' by next to nothing, and Bi's in Bi₂Se₃ by over half.", "We haven't compared a gradient at Pt with measurement, so the known error doesn't cover it."], "caution": "Some of these results are doubtful; see the notes after them.", "values": {"sites": {"Pd1": {"Vzz_1e21_V_per_m2": -2.11, "asymmetry": 0.0, "isotope": "105Pd", "quadrupole_coupling_size_MHz": 33.7, "highest_NQR_line_MHz": 10.1}, "Pd2": {"Vzz_1e21_V_per_m2": -1.13, "asymmetry": 0.01, "isotope": "105Pd", "quadrupole_coupling_size_MHz": 18.1, "highest_NQR_line_MHz": 5.42}, "Pd3": {"Vzz_1e21_V_per_m2": -0.94, "asymmetry": 0.0, "isotope": "105Pd", "quadrupole_coupling_size_MHz": 14.9, "highest_NQR_line_MHz": 4.48}, "Pd4": {"Vzz_1e21_V_per_m2": -1.4, "asymmetry": 0.0, "isotope": "105Pd", "quadrupole_coupling_size_MHz": 22.3, "highest_NQR_line_MHz": 6.68}, "Pd5": {"Vzz_1e21_V_per_m2": null}, "Pd6": {"Vzz_1e21_V_per_m2": -1.11, "asymmetry": 0.11, "isotope": "105Pd", "quadrupole_coupling_size_MHz": 17.7, "highest_NQR_line_MHz": 5.3}, "Pt": {"Vzz_1e21_V_per_m2": -6.66, "asymmetry": 0.0, "Vzz_axis": "along c"}, "Zn1": {"Vzz_1e21_V_per_m2": null}, "Zn2": {"Vzz_1e21_V_per_m2": null}}}, "structure": {"cell": {"a": 3.872, "c": 19.478}, "sites": [["Pd", "1a", 0, 0, 0], ["Pd", "2e", 0, 0.5, 0.5], ["Pd", "2g", 0, 0, 0.2018], ["Pd", "2g", 0, 0, 0.4004], ["Pd", "4i", 0, 0.5, 0.1031], ["Pd", "4i", 0, 0.5, 0.301], ["Pt", "1c", 0.5, 0.5, 0], ["Zn", "2h", 0.5, 0.5, 0.2018], ["Zn", "2h", 0.5, 0.5, 0.4004]], "relaxed_in": "r²SCAN", "starting_structure": "a calculated one from the Alexandria database"}, "ground_state": {"method": "r²SCAN", "program": "our DFT code", "energy_above_hull_meV_per_atom": 34, "magnetic_order": "none"}, "notes_on_the_results": {"notes": ["In 10²¹ V/m², Vzz comes out as +0.44 (asymmetry 0.38) at Pd5, −0.06 (asymmetry 0.00) at Zn1 and −0.09 (asymmetry 0.00) at Zn2. That isn't given as a value, since it changes much with the k-points.", "At Pt, a coarser mesh of k-points changes the gradient by 6%.", "By Löwdin's projections in our DFT code, Pt's d orbitals hold 9.05 electrons, and dxy + dx²−y² − (dxz + dyz)/2 − dz² is −0.09, with z along the axis of Vzz. These counts move charge from anions to cations, so they compare only between sites with like neighbours, and to about 0.03 electron. A positive imbalance makes Vzz more positive, but uneven p orbitals, which aren't counted, often outweigh it.", "The gradient at Pd1, Pd2, Pd3, Pd4, Pd6 and Pt is what is left of large parts that cancel. In our repeats of gradients over 0.3 × 10²¹ V/m² that passed our other checks, our DFT code's and VASP's sizes differed by over a quarter at 3 of 36 sites of Pd.", "At Pd1, Pd2, Pd3, Pd4 and Pd6, a coarser mesh of k-points may change the gradient by up to a quarter, or by 0.04 × 10²¹ V/m² where it is small."]}, "run_times": {"this_property": ["Our DFT code, r²SCAN single point with electric field gradients (20 atoms, 676 k-points): 53 s on 4 vCPUs (Intel Xeon).", "Our DFT code, r²SCAN single point with electric field gradients on a coarser k-mesh as a check (20 atoms, 324 k-points): 69 s on 4 vCPUs (Intel Xeon).", "Our DFT code, r²SCAN single point (20 atoms, 864 k-points): 58 s on 16 vCPUs (Intel Xeon).", "Together these used 24 vCPU-minutes."]}}